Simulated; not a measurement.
{"formula": "TiWMn", "space_group": "I4mm", "property": "relaxed structure and formation energy", "method": {"name": "r²SCAN", "program": "dft", "known_error": "On alloys and other crystals with few anions or none in our tests, it missed measured formation enthalpies by 0.05 eV per atom and volumes by 1.5% on average. Its competing phases and elements may have used any of our builds. Put on one zero, their energies agreed within 0.13 meV per atom in nine of ten, but about one magnetic run in fifty ended in another state."}, "notes": ["A learned potential took the relaxation's first steps, and DFT finished it. No distortion of lower symmetry was looked for, except any that an order of spins or orbitals brings, so the crystal may be unstable against one.", "The values with spin–orbit coupling rest on a further run, with no atom moved. All the others leave it out.", "The hull is built from a list of measured and predicted phases of these elements, in the same method. Most of those were relaxed by a learned potential and then loosely by DFT, which in a few left the potential's cell as it was.", "In our tests the cohesive energies of 22 transition metals missed by 0.4 eV per atom on average, and a compound carries its elements' errors in proportion.", "The states at the Fermi level are averaged over about 0.1 eV.", "The formation energy is relative to ω-Ti (lower in r²SCAN than its usual form), bcc W and antiferromagnetic δ-Mn (lower in r²SCAN than its usual form)."], "values": {"formation_energy_eV_per_atom": -0.026, "energy_above_hull_meV_per_atom": 78, "cohesive_energy_eV_per_atom": 5.32, "band_gap_eV": 0.0, "states_at_fermi_level_per_eV_per_atom": 0.39, "unenhanced_sommerfeld_coefficient_mJ_per_K2_per_mol_of_atoms": 0.93, "density_g_per_cm3": 11.29, "volume_Å3_per_atom": 14.05, "magnetic_order": "none", "formation_energy_with_spin_orbit_eV_per_atom": -0.018, "band_gap_with_spin_orbit_eV": 0.0, "states_at_fermi_level_with_spin_orbit_per_eV_per_atom": 0.39, "dimensions_of_bonding": 3, "is_polar": true, "nearest_neighbours_Å": {"W–Mn": 2.55, "Ti–Mn": 2.61}, "neighbours": {"Ti": "5 Mn (4 at 2.61 and 1 at 3.18 Å), 5 W (4 at 2.75 and 1 at 2.94 Å) and 4 Ti at 3.00 Å", "W": "5 Mn (4 at 2.55 and 1 at 3.27 Å), 5 Ti (4 at 2.75 and 1 at 2.94 Å) and 4 W at 3.00 Å", "Mn": "5 W (4 at 2.55 and 1 at 3.27 Å), 5 Ti (4 at 2.61 and 1 at 3.18 Å) and 4 Mn at 3.00 Å"}, "lowest_mixture_of_other_formulas": [{"formula": "TiW4", "space_group": "R-3m", "share_of_atoms": 0.417, "formation_energy_eV_per_atom": -0.085, "structure_is_from": "our own calculations"}, {"formula": "TiMn", "space_group": "Pm-3m", "share_of_atoms": 0.333, "formation_energy_eV_per_atom": -0.124, "structure_is_by_analogy": true}, {"formula": "TiMn2", "space_group": "Cmcm", "share_of_atoms": 0.25, "formation_energy_eV_per_atom": -0.107, "structure_is_from": "the Materials Project"}], "energy_above_that_mixture_meV_per_atom": 78}, "structure": {"cell": {"a": 2.996, "c": 9.393}, "sites": [["Ti", "2a", 0, 0, 0], ["W", "2a", 0, 0, 0.3132], ["Mn", "2a", 0, 0, 0.6615]], "relaxed_in": "r²SCAN", "before_relaxation": {"source": "a calculated one from the Alexandria database", "space_group": "I4mm", "cell": {"a": 3.013, "c": 9.424}, "sites": [["Ti", "2a", 0, 0, 0], ["W", "2a", 0, 0, 0.3147], ["Mn", "2a", 0, 0, 0.6613]]}}, "notes_on_the_results": {"notes": ["Another structure of this formula, one built by analogy with a form of TiCrMn, in space group Amm2, lies 30 meV per atom above the crystal.", "No lower state came from starting with parallel or opposed spins."]}, "run_times": {"relaxation_and_ground_state": ["The learned potential PET-OMat, first guess at the structure, which DFT may not use (3 atoms): 8 s on 4 vCPUs (Intel Xeon).", "r²SCAN single point, 12 runs: from 5 s (3 atoms, 1,152 k-points, light settings) to 61 s (6 atoms, 400 k-points, spin-polarised, light settings) on 4 vCPUs (Intel Xeon), summing to 4.5 min.", "r²SCAN single point, 2 runs (12 atoms, 288 k-points, spin-polarised, light settings): 17 to 20 s each on 16 vCPUs (Intel Xeon).", "r²SCAN relaxation, 3 runs (3 atoms): from 10 s (972 k-points, 5 steps) to 41 s (800 k-points, spin-polarised, 8 steps) on 4 vCPUs (Intel Xeon), summing to 80 s.", "r²SCAN relaxation, 3 runs: from 7 s (6 atoms, 392 k-points, spin-polarised, 8 steps) to 23 s (3 atoms, 6,561 k-points, 6 steps) on 16 vCPUs, summing to 39 s.", "r²SCAN single point, 2 runs (3 atoms, spin-polarised, light settings): 18 s (800 k-points) and 19 s (784 k-points) on 4 vCPUs (Intel Xeon).", "r²SCAN single point with band energies (3 atoms, 972 k-points, bands at 544 k-points): 13 s on 4 vCPUs (Intel Xeon).", "r²SCAN single point with density of states (3 atoms, 4,000 k-points): 18 s on 4 vCPUs (Intel Xeon).", "r²SCAN+SOC single point with density of states (3 atoms, 4,000 k-points): 9 s on 16 vCPUs (AMD EPYC).", "Together these used 51 vCPU-minutes."]}}